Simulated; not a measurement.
{"formula": "RhGe", "space_group": "Pnma", "property": "relaxed structure and ground state", "method": {"name": "vdW-DF3-opt2", "program": "VASP 6.6.1", "in_general": "The crystal is relaxed with density functional theory in VASP, a plane-wave PAW code, using vdW-DF3-opt2, a nonlocal van der Waals functional, with spin. DFT starts from a learned potential's guess (PET-MAD or PET-OMat) where that lies near the starting structure, and from the starting structure too where the guess goes far. A few collinear magnetic orders are tried wherever a moment survives, and the relaxation keeps the starting symmetry unless such an order lowers it. All this is at 0 K, for perfectly ordered crystals, without zero-point energy, spin–orbit coupling or a Hubbard U. VASP gives the energies, forces and stresses, and our own optimiser moves the atoms and the cell, with the stress corrected for the finite cutoff."}, "structure": {"cell": {"a": 5.683, "b": 3.317, "c": 6.438}, "sites": [["Rh", "4c", 0.0056, 0.25, 0.2026], ["Ge", "4c", 0.1932, 0.25, 0.5656]], "relaxed_in": "vdW-DF3-opt2", "starting_structure": "a measured one from the Crystallography Open Database", "before_relaxation": {"space_group": "Pnma", "cell": {"a": 5.7, "b": 3.25, "c": 6.48}, "sites": [["Rh", "4c", 0.007, 0.25, 0.202], ["Ge", "4c", 0.191, 0.25, 0.564]]}}, "values": {"volume_Å3_per_atom": 15.17, "density_g_per_cm3": 9.61, "formation_energy_eV_per_atom": -0.527, "band_gap_eV": 0.0, "magnetic_order": "none"}, "measured": ["Measured at an unlisted temperature: a = 5.700 Å, b = 3.250 Å and c = 6.480 Å (Wyckoff, Crystal Structures, volume 1, 1963; COD 9008941). The relaxed volume is 1.1% larger. In the measured cell, the relaxed fractional coordinates put every atom within 0.02 Å of its measured place."], "notes_on_the_results": {"notes": ["Relaxed RhGe: space group Pnma, 8 atoms in the primitive cell, 15.17 Å³ per atom, 9.61 g/cm³", "Neighbours: Rh has 6 Ge at 2.48 to 2.57 Å and 4 Rh (2 at 2.91 and 2 at 3.09 Å). Ge has 6 Rh at 2.48 to 2.57 Å and 2 Ge at 2.88 Å.", "Formation energy: −0.527 eV per atom, from fcc Rh (space group Fm-3m) and Ge (space group Fd-3m).", "Magnetism: no moments. No lower state came from starting with parallel spins.", "Band gap (vdW-DF3-opt2): none, so it is a metal. The density of states at the Fermi level, averaged over about 0.1 eV, is 0.50 per eV per atom."]}, "run_times": {"this_calculation": ["VASP, vdW-DF3-opt2 single point, 4 runs (8 atoms): from 39 s (200 k-points, light settings) to 1.7 min (400 k-points) on 16 vCPUs, summing to 5.1 min.", "The learned potential PET-OMat, finite-difference Hessian to precondition DFT's relaxation (8 atoms): 13 s on 4 vCPUs (AMD EPYC).", "VASP, vdW-DF3-opt2 relaxation (8 atoms, 168 k-points, 6 steps): 6.1 min on 16 vCPUs (AMD EPYC).", "VASP, vdW-DF3-opt2 single point with band energies (8 atoms, 360 k-points, bands at 184 k-points): 2.8 min on 16 vCPUs (Intel Xeon).", "Together these used 3.7 vCPU-hours."]}}